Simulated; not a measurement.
{"formula": "Nb2FePt9", "space_group": "P4/mmm", "property": "altermagnetism and spin splitting", "method": {"name": "r²SCAN", "program": "dft", "known_error": "Its classing of a given order agreed with a second analysis for all 137 antiferromagnets in our tests, so it is as sure as the calculated order and structure."}, "notes": ["In the calculated order, spins are opposed in half of the Fe–Fe pairs at 3.96 Å and in all at 5.59 Å. The real crystal's pattern can be another.", "The values leave out spin–orbit coupling.", "The remaining notes are on the crystal's structure and ground state.", "r²SCAN puts the magnetic metals Cr, Fe and Co too low in energy beside many of their compounds, so one that has been made can seem unstable, most of all where that element is among its competing phases.", "r²SCAN can give a metal moments that are too large, or that the real one lacks, and can choose the wrong order."], "caution": "The crystal's structure or ground state is in some doubt; see the notes after the results.", "structure": {"cell": {"a": 3.956, "c": 11.797}, "sites": [["Nb", "2g", 0, 0, 0.3252], ["Fe", "1a", 0, 0, 0], ["Pt", "1c", 0.5, 0.5, 0], ["Pt", "2e", 0, 0.5, 0.5], ["Pt", "2h", 0.5, 0.5, 0.3343], ["Pt", "4i", 0, 0.5, 0.1673]], "relaxed_in": "r²SCAN", "starting_structure": "a calculated one from the Alexandria database"}, "values": {"is_altermagnet": false, "largest_spin_moment_within_a_sphere_μB": 3.46}, "ground_state": {"method": "r²SCAN", "program": "dft", "energy_above_hull_meV_per_atom": 34, "magnetic_order": "antiferromagnetic"}, "notes_on_the_results": {"notes": ["It isn't an altermagnet, since a translation takes one spin's atoms to the other's, which makes the two spins' bands the same at every k-point. None of the orders that were searched is one.", "The remaining notes are on the crystal's structure and ground state.", "In its magnetic order, a distortion strains the crystal by up to 0.4%, which is averaged out in the structure that is given."]}}